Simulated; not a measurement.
{"formula": "ZrNiP2", "space_group": "P4/nmm", "property": "Bader charges", "method": {"name": "r²SCAN, with Bader's analysis of the density", "program": "our DFT code", "known_error": "In our tests on over 100 crystals, our DFT code's and VASP's mean charges of an element differed by 0.01 e in the median, and by about 0.3 e at most, in perchlorates, where our DFT code's match a calculation with all the electrons."}, "notes": ["Sites are numbered by element in the order of the structure's list, and are given only where an element's atoms differ by 0.05 e or more.", "A Bader charge is not an oxidation state: in a salt it's usually smaller, and in an alloy it also counts how the atoms share the space.", "Our own script averages the atoms' charges, and gives any maximum of the density on a bond between two like atoms of a non-metal or metalloid to those atoms.", "Electrons between the atoms, as in an electride, count as an atom's unless the density has a maximum there."], "structure": {"origin_choice": 2, "cell": {"a": 3.597, "c": 8.942}, "sites": [["Zr", "2c", 0.25, 0.25, 0.2695], ["Ni", "2a", 0.75, 0.25, 0], ["P", "2b", 0.75, 0.25, 0.5], ["P", "2c", 0.25, 0.25, 0.8469]], "relaxed_in": "r²SCAN", "starting_structure": "a calculated one from the Materials Project"}, "values": {"mean_charges_e": {"Zr": 1.73, "Ni": 0.01, "P": -0.87}, "charges_of_unlike_sites_e": {"P1": -0.68, "P2": -1.06}, "mean_basin_volumes_Å3": {"Zr": 12.8, "Ni": 10.5, "P": 17.3}}, "ground_state": {"method": "r²SCAN", "program": "our DFT code", "energy_above_hull_meV_per_atom": 25, "magnetic_order": "none"}, "run_times": {"this_property": ["Our DFT code, r²SCAN single point with Bader charges (8 atoms, 768 k-points): 33 s on 4 vCPUs (Intel Xeon)."]}}